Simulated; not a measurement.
{"formula": "C10H10N2O2S", "space_group": "Cc", "property": "Bader charges", "method": {"name": "r²SCAN+rVV10, with Bader's analysis of the density", "program": "our DFT code", "known_error": "In our tests on over 100 crystals, our DFT code's and VASP's mean charges of an element differed by 0.01 e in the median, and by about 0.3 e at most, in perchlorates, where our DFT code's match a calculation with all the electrons."}, "notes": ["Sites are numbered by element in the order of the structure's list, and are given only where an element's atoms differ by 0.05 e or more.", "A Bader charge is not an oxidation state: in a salt it's usually smaller, and in an alloy it also counts how the atoms share the space.", "Our own script averages the atoms' charges, and gives any maximum of the density on a bond between two like atoms of a non-metal or metalloid to those atoms.", "The remaining notes are on the crystal's structure and ground state.", "In a crystal of molecules, the gap in r²SCAN+rVV10 was typically 35 to 45% narrower than by G₀W₀ in our tests."], "caution": "The crystal's structure or ground state is in some doubt; see the notes after the results.", "structure": {"cell": {"a": 8.557, "b": 13.447, "c": 9.479, "beta": 114.01}, "sites": [["C", "4a", 0, 0.0012, 0], ["C", "4a", 0.0404, 0.2585, 0.7913], ["C", "4a", 0.0523, 0.3236, 0.1744], ["C", "4a", 0.0638, 0.2849, 0.3157], ["C", "4a", 0.1583, 0.4002, 0.1682], ["C", "4a", 0.1841, 0.3197, 0.4556], ["C", "4a", 0.2799, 0.4336, 0.3085], ["C", "4a", 0.3069, 0.0063, 0.2452], ["C", "4a", 0.2963, 0.3935, 0.4513], ["C", "4a", 0.3722, 0.0977, 0.1931], ["H", "4a", -0.0234, 0.2263, 0.3154], ["H", "4a", 0.0759, 0.2136, 0.895], ["H", "4a", 0.1552, 0.2798, 0.7756], ["H", "4a", 0.1478, 0.4306, 0.0589], ["H", "4a", 0.1921, 0.2892, 0.564], ["H", "4a", 0.2397, 0.0276, 0.3166], ["H", "4a", 0.4152, 0.0393, 0.819], ["H", "4a", 0.4422, 0.4639, 0.7609], ["H", "4a", 0.4531, 0.2812, 0.1898], ["H", "4a", 0.4578, 0.2058, 0.5675], ["O", "4a", 0.3521, 0.1179, 0.0628], ["O", "4a", 0.4592, 0.1537, 0.3171], ["N", "4a", 0.4108, 0.5016, 0.3439], ["N", "4a", 0.4351, 0.4364, 0.5698], ["S", "4a", 0.1795, 0.0737, 0.5888]], "relaxed_in": "r²SCAN+rVV10", "starting_structure": "a measured one from the Crystallography Open Database"}, "values": {"mean_charges_e": {"C": 0.36, "H": 0.12, "O": -1.19, "N": -1.31, "S": 0.19}, "charges_of_unlike_sites_e": {"C1": 0.94, "C2": 0.42, "C3": -0.04, "C4": -0.04, "C5": -0.01, "C6": -0.02, "C7": 0.37, "C8": -0.12, "C9": 0.41, "C10": 1.68, "H1": 0.03, "H2": 0.08, "H3": 0.03, "H4": 0.08, "H5": 0.06, "H6": 0.11, "H7": 0.12, "H8": 0.53, "H9": 0.07, "H10": 0.08, "O1": -1.23, "O2": -1.15, "N1": -1.35, "N2": -1.27}, "mean_basin_volumes_Å3": {"C": 9.5, "H": 6.0, "O": 16.9, "N": 15.4, "S": 24.8}}, "ground_state": {"method": "r²SCAN+rVV10", "program": "our DFT code", "energy_above_hull_meV_per_atom": 210, "magnetic_order": "none"}, "notes_on_the_results": {"notes": ["The remaining notes are on the crystal's structure and ground state.", "Its volume ends 8% smaller and its cell's a ends 8% shorter than in the measured structure from which it began. The calculation leaves out thermal and zero-point expansion."]}, "run_times": {"this_property": ["Our DFT code, r²SCAN+rVV10 single point with Bader charges (50 atoms, 84 k-points): 34 s on 16 vCPUs (AMD EPYC)."]}}